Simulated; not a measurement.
{"material": "amorphous Hf₅₄Nb₂₄Zr₂₂ oxide", "family": "optical oxide films and glasses", "design": {"base": "Hf", "second": "Zr", "second_percent": 22, "third": "Nb", "third_percent": 24, "fourth": null, "fourth_percent": 0}, "nominal_atomic_percent": {"Hf": 17.31, "Nb": 7.69, "O": 67.95, "Zr": 7.05}, "method": "One cell of this glass, which learned potentials quenched from the melt and DFT then relaxed. One cell's values scatter about the glass's. Springs kept the hot anions from pairing. So fast a quench leaves more disorder than a real glass has, and the composition may really crystallise or unmix. VASP then calculated the cells in r²SCAN+rVV10 at one k-point, without spin. A learned potential proposes how the ions follow a strain or a field, and directions in which it slides are pinned. That can leave one cell's modulus a fifth too high. The moduli are Voigt's averages, an upper bound. Neighbours are counted within 1.32 times the cation's usual distance to its three nearest anions, and their means are over the cations. The mean bond length averages each kind of bond's median. The formation energy is from the elements' crystals and molecules, with no correction. The electrons' responses are plain r²SCAN's. The spectrum is of independent electrons on a finer mesh, with the empty bands raised by HSE06's shift. Tauc's line is fitted where α is 30,000 to 200,000 per cm, and no gap is given where it ends well below the cells' lowest transitions. The index is at 633 nm, from ε∞ in a finite field, with that spectrum's dispersion.", "check_against_measurements": {"summary": "Against measurements on dense films and bulk glasses of oxides and oxynitrides, this method's mean error, and its root-mean-square error in a change, were: density 1% low and 5% (45 cases); Young's modulus 18% low and 21% (29 cases); index 1% high and 3% (34 cases); dielectric constant κ 3% low and 37% (76 cases); Tauc gap 13% low and 23% (31 cases, and 1 with no value). Over amorphous materials of all sorts, they were 1% high and 2% for 50 bond lengths, and 1% high and 13% for 53 coordination numbers. No formation energy or thermal conductivity was compared.", "properties": {"density": {"bar": "met", "least_change_taken_as_resolved": "12%"}, "Young's modulus": {"bar": "missed, with an error in a change of 21% (23% among films), against a bar of 11% and 64% for predicting no change", "least_change_taken_as_resolved": "26%"}, "refractive index": {"bar": "missed, with an error in a change of 4.1% among films, against a bar of 3.5% and 19% for predicting no change", "least_change_taken_as_resolved": "7%"}, "dielectric constant κ": {"bar": "missed, with an error in a change of 37% (45% among films), against a bar of 15% and 90% for predicting no change", "least_change_taken_as_resolved": "57%"}, "Tauc gap": {"bar": "missed, with an error in a change of 23%, against a bar of 9% and 39% for predicting no change", "least_change_taken_as_resolved": "26%"}, "mean bond length": {"bar": "missed, with an error in a change of 2.7% among films, against a bar of 2% and 22% for predicting no change", "least_change_taken_as_resolved": "4%"}, "mean coordination number": {"bar": "missed, with an error in a change of 13% (15% among films), against a bar of 10% and 69% for predicting no change", "least_change_taken_as_resolved": "17%"}}}, "atoms_in_the_cell": {"Hf": 18, "Nb": 8, "O": 70, "Zr": 7}, "density_g_per_cm3": 6.793, "youngs_modulus_gpa": 98.832, "mean_coordination": 6.091, "mean_bond_length_angstrom": 2.069, "formation_energy_ev_per_atom": -3.452, "static_dielectric_constant": 17.375, "refractive_index": 2.076, "tauc_gap_ev": 4.64, "bulk_modulus_gpa": 88.334, "shear_modulus_gpa": 37.621, "electronic_dielectric_constant": 4.159, "hse06_gap_between_levels_at_gamma_ev": 4.738, "failures": [], "structure_from_the_learned_potential": {"cubic_cell_side_angstrom": 11.184, "positions_angstrom": {"Hf": [[6.039, 7.746, 10.631], [9.881, 7.535, 5.054], [0.891, 9.365, 9.739], [3.331, 7.36, 7.588], [3.91, 10.144, 9.041], [6.361, 8.57, 7.139], [10.694, 6.777, 0.053], [1.811, 5.673, 4.505], [5.042, 4.16, 10.542], [8.807, 10.461, 6.169], [6.986, 4.509, 7.453], [3.038, 3.573, 1.845], [10.687, 0.264, 1.097], [6.17, 2.905, 2.253], [8.41, 10.332, 9.668], [10.828, 3.37, 0.194], [3.422, 8.534, 4.578], [8.175, 4.826, 10.687]], "Nb": [[0.51, 10.803, 4.95], [3.565, 9.963, 1.04], [7.933, 2.544, 4.959], [8.086, 8.014, 2.089], [1.715, 4.483, 8.911], [6.685, 10.897, 0.756], [10.347, 4.106, 6.343], [4.485, 3.199, 5.308]], "O": [[10.106, 9.558, 4.748], [4.905, 8.151, 8.818], [7.543, 8.629, 8.92], [8.599, 4.947, 8.592], [8.788, 6.76, 10.306], [4.603, 3.703, 3.251], [6.166, 3.308, 8.95], [5.105, 10.777, 1.962], [1.179, 1.303, 5.286], [0.026, 1.379, 10.633], [2.874, 4.063, 5.351], [10.345, 10.474, 9.188], [2.917, 5.929, 8.854], [6.732, 3.979, 0.657], [2.677, 0.374, 0.715], [9.791, 7.983, 1.426], [8.139, 0.595, 4.751], [9.149, 3.127, 10.425], [9.029, 8.518, 6.818], [0.304, 6.965, 4.176], [8.035, 0.091, 7.877], [4.7, 7.985, 6.167], [6.998, 9.655, 5.546], [10.903, 7.743, 9.366], [4.55, 2.62, 0.725], [1.784, 0.036, 9.061], [0.378, 9.872, 0.376], [5.506, 4.542, 6.011], [4.553, 1.947, 6.696], [7.039, 1.132, 1.965], [8.384, 7.272, 3.794], [7.359, 9.751, 2.588], [1.753, 3.152, 0.318], [5.923, 1.821, 4.301], [4.552, 7.881, 0.773], [7.036, 6.832, 1.179], [1.364, 7.155, 0.557], [1.37, 2.534, 8.752], [2.352, 7.046, 5.914], [1.862, 9.626, 5.157], [0.255, 4.251, 4.731], [5.453, 10.452, 7.738], [7.436, 9.146, 0.147], [1.899, 5.1, 2.523], [6.932, 0.513, 10.179], [10.602, 2.332, 1.895], [3.873, 5.217, 0.676], [3.424, 3.538, 9.506], [9.832, 2.469, 5.034], [4.605, 10.094, 4.453], [0.072, 0.222, 3.165], [6.179, 5.804, 9.99], [10.038, 6.138, 6.582], [2.384, 8.965, 8.111], [9.804, 5.083, 0.823], [2.203, 2.277, 3.036], [7.13, 2.427, 6.747], [5.115, 10.049, 10.795], [2.787, 9.246, 10.582], [4.275, 0.963, 9.323], [8.885, 11.051, 0.469], [10.717, 11.142, 6.682], [7.671, 3.553, 3.425], [0.87, 4.701, 7.289], [0.369, 5.0, 10.112], [10.257, 2.721, 7.584], [2.856, 8.988, 2.476], [8.427, 4.312, 5.942], [3.421, 6.761, 3.608], [7.082, 6.623, 7.275]], "Zr": [[2.592, 1.698, 10.259], [5.998, 1.283, 8.117], [2.991, 6.816, 1.581], [0.404, 2.392, 3.702], [8.992, 6.989, 8.281], [11.155, 1.095, 8.439], [6.263, 10.924, 3.939]]}}, "structure_relaxed_by_dft": {"cubic_cell_side_angstrom": 11.179, "positions_angstrom": {"Hf": [[6.046, 7.766, 10.627], [9.851, 7.527, 5.076], [0.913, 9.277, 9.831], [3.346, 7.35, 7.569], [3.911, 10.135, 9.034], [6.38, 8.578, 7.131], [10.641, 6.716, 0.026], [1.804, 5.689, 4.468], [5.02, 4.193, 10.528], [8.8, 10.478, 6.149], [6.968, 4.516, 7.423], [3.02, 3.632, 1.852], [10.684, 0.264, 1.144], [6.155, 2.93, 2.24], [8.437, 10.294, 9.668], [10.847, 3.336, 0.184], [3.432, 8.51, 4.553], [8.175, 4.721, 10.617]], "Nb": [[0.534, 10.781, 4.993], [3.592, 9.988, 1.072], [7.898, 2.568, 4.95], [8.076, 8.008, 2.111], [1.741, 4.463, 8.911], [6.726, 10.905, 0.739], [10.339, 4.101, 6.36], [4.442, 3.181, 5.277]], "O": [[10.119, 9.535, 4.786], [4.897, 8.159, 8.795], [7.514, 8.599, 8.953], [8.607, 4.919, 8.54], [8.745, 6.68, 10.312], [4.591, 3.742, 3.237], [6.176, 3.336, 8.955], [5.156, 10.764, 1.951], [1.17, 1.3, 5.331], [0.067, 1.34, 10.669], [2.873, 4.124, 5.377], [10.377, 10.418, 9.228], [3.03, 5.838, 8.764], [6.721, 3.968, 0.619], [2.722, 0.418, 0.779], [9.778, 7.917, 1.418], [8.145, 0.62, 4.734], [9.197, 3.051, 10.345], [8.886, 8.515, 6.805], [0.273, 6.954, 4.181], [8.071, 0.067, 7.89], [4.709, 8.003, 6.152], [6.974, 9.704, 5.538], [10.796, 7.739, 9.363], [4.522, 2.665, 0.735], [1.788, 0.009, 9.081], [0.422, 9.9, 0.449], [5.551, 4.48, 5.926], [4.567, 1.957, 6.69], [7.048, 1.168, 1.934], [8.36, 7.26, 3.813], [7.407, 9.77, 2.595], [1.756, 3.133, 0.343], [5.905, 1.829, 4.269], [4.508, 7.893, 0.753], [6.961, 6.885, 1.217], [1.343, 7.311, 0.315], [1.33, 2.543, 8.802], [2.373, 7.045, 5.875], [1.914, 9.633, 5.212], [0.267, 4.248, 4.762], [5.475, 10.458, 7.738], [7.471, 9.141, 0.157], [1.82, 5.175, 2.44], [6.956, 0.517, 10.159], [10.608, 2.324, 1.903], [3.81, 5.25, 0.629], [3.422, 3.485, 9.504], [9.808, 2.488, 5.023], [4.612, 10.065, 4.39], [0.062, 0.221, 3.212], [6.157, 5.822, 9.987], [10.026, 6.156, 6.609], [2.347, 8.896, 8.175], [9.773, 5.004, 0.792], [2.204, 2.375, 3.115], [7.154, 2.403, 6.758], [5.165, 10.03, 10.785], [2.836, 9.321, 10.598], [4.284, 0.949, 9.336], [8.895, 11.046, 0.461], [10.72, 11.099, 6.709], [7.645, 3.59, 3.417], [0.853, 4.714, 7.319], [0.418, 4.999, 10.144], [10.287, 2.68, 7.54], [2.813, 8.999, 2.46], [8.416, 4.321, 5.926], [3.395, 6.762, 3.536], [7.032, 6.597, 7.287]], "Zr": [[2.595, 1.675, 10.284], [6.018, 1.278, 8.133], [2.909, 6.868, 1.5], [0.382, 2.374, 3.736], [8.963, 6.979, 8.283], [11.164, 1.045, 8.477], [6.272, 10.926, 3.93]]}}, "run_times": ["melt and quench on the learned potential PET-MAD-S 1.6 (with VASP's single points, to correct its pressure), 6 runs (100 to 103 atoms): 4,907 to 10,257 s each on 4 vCPUs (AMD EPYC).", "r²SCAN+rVV10 relaxation in VASP, 6 runs (100 to 103 atoms): 386 to 966 s each on 16 vCPUs (AMD EPYC, Intel Xeon).", "r²SCAN response to a field in VASP, 4 runs (100 to 103 atoms): 1,249 to 2,523 s each on 16 vCPUs (AMD EPYC, Intel Xeon).", "r²SCAN+rVV10 force constants in VASP, 4 runs (100 to 103 atoms): 523 to 955 s each on 16 vCPUs (AMD EPYC, Intel Xeon).", "r²SCAN+rVV10 elastic constants in VASP, 6 runs (100 to 103 atoms): 761 to 2,018 s each on 16 vCPUs (AMD EPYC, Intel Xeon).", "HSE06 levels in VASP, 4 runs (100 to 103 atoms): 199 to 533 s each on 16 vCPUs (AMD EPYC, Intel Xeon).", "r²SCAN optical spectrum in VASP, 4 runs (100 to 103 atoms): 643 to 1,225 s each on 16 vCPUs (AMD EPYC)."]}